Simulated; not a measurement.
{"formula": "MgNi2TeO6", "space_group": "P2_1/c", "property": "lattice thermal conductivity", "of": {"temperature_K": 600}, "method": {"name": "the phonons' Boltzmann equation with three-phonon, four-phonon and isotope scattering but none by spins, and wave-like tunnelling between branches, on forces from r²SCAN+U", "program": "The DFT code, phono3py 4.13 and FourPhonon 1.3, with our own scripts for the force constants", "known_error": "In our tests near 300 K, some in PBEsol, crystals that were too anharmonic for this method or had imaginary modes came out at 0.3 to 4 times the measured value."}, "notes": ["The crystal is taken as perfectly ordered, and any mixing of its elements on one kind of site, as in a solid solution, would usually lower the conductivity, and greatly if their masses differ widely.", "The forces are those of the antiferromagnetic state that was calculated, at 0 K. Heat that the spins carry is left out, and so is their scattering of phonons. That scattering would lower the lattice's part, above all where the spins are disordered. In our test at 300 K, MnF₂, MnO and MnTe, and NiO and Fe₂O₃ with a U, came out at 0.7 to 1.4 times their measured conductivities, but Cr₂O₃ at 3.4 times.", "Wavevectors q are in the reciprocal axes of the conventional cell.", "The values leave out spin–orbit coupling.", "The remaining notes are on the crystal's structure and ground state.", "In our tests on oxides of divalent Mn or Ni, the gap in r²SCAN with a U was mostly too narrow, by up to 1.8 eV.", "r²SCAN+U can choose the wrong magnetic order, or give one to a crystal that really has none."], "caution": "Some of these results are doubtful; see the notes after them.", "structure": {"cell": {"a": 5.149, "b": 5.248, "c": 9.221, "beta": 123.11}, "sites": [["Mg", "2a", 0, 0, 0], ["Ni", "4e", 0.2022, 0.0445, 0.7055], ["Te", "2d", 0.5, 0, 0.5], ["O", "4e", 0.1476, 0.1799, 0.4672], ["O", "4e", 0.2185, 0.7115, 0.3947], ["O", "4e", 0.4111, 0.1039, 0.277]], "relaxed_in": "r²SCAN+U (U = 2.4 eV on Ni)", "starting_structure": "a calculated one from the Alexandria database"}, "values": {"conductivity_W_per_m_K": null}, "ground_state": {"method": "r²SCAN+U", "program": "dft", "energy_above_hull_meV_per_atom": 68, "magnetic_order": "antiferromagnetic"}, "notes_on_the_results": {"notes": ["The conductivity isn't settled, since at 600 K the calculated widths of its phonons are on average 12.8% of their frequencies, and we trust this perturbation theory only up to 8%. Without four-phonon scattering, whose calculated rates are unsure once they are so high, the mean width would be 7.4%. The fitted force constants give no imaginary phonon.", "The solution itself came to 1.42 W/(m K), as a mean over directions. That and the figures below may be far off, and count as no values. In our tests, crystals that were too anharmonic mostly came out at 0.4 to 0.9 times their measured conductivities, but CuI at 4 times. The force constants were fitted to the forces in 70 randomly displaced supercells, with Born charges found by perturbation theory with PBEsol+U, on the crystal as relaxed in that, with a U of 6.2 eV on Ni.", "By direction, the solution came to 1.53 W/(m K) along a, 1.47 along b and 1.35 along c, and its principal values are 1.25, 1.47 and 1.54. The lowest lies 4° from the normal to a and b.", "The heat capacity is 3.65 MJ/(m³ K). In displacements as large as classical thermal motion's, the cubic forces are 19% of the harmonic ones. The strongest bonds set that figure, which says little of a loosely held atom. Over all the modes, most of which carry little heat, the phonons' widths are on average 12.8% of their frequencies, and would be 7.4% without four-phonon scattering. Four-phonon collisions make 24% of the scattering of those that carry the heat.", "Half of the heat is carried by phonons below 66 cm⁻¹, and nine tenths below 438, in a spectrum that reaches 796. Half is carried by free paths of over 7.6 nm, in modes that hold 0.27% of the heat capacity. Half is carried by phonons that are faster than 3.7 km/s, and half by those that live longer than 1.7 ps. These medians follow whichever modes still carry the heat, so more scattering can raise them.", "By frequency, in steps of 100 cm⁻¹ from zero, the shares of the heat are 64, 15, 6, 3, 3, 2 and 5%, with 2% above 700. By branch, counted from the lowest at each wavevector, the first 6 carry 11, 30, 26, 3, 2 and 2%, and the other 54 together 26%.", "These are the 8 modes with the largest shares of the heat on this mesh of 405 wavevectors, each with its number of equivalent wavevectors, its frequency, speed and lifetime, and their joint share: branch 3 at q = (1/9, 0, −1/5), ×2, 58 cm⁻¹, 7.0 km/s, 4.4 ps, 5.1%; branch 3 at q = (0, 1/9, 0), ×2, 50 cm⁻¹, 6.9 km/s, 4.8 ps, 5.0%; branch 2 at q = (1/9, 1/9, −1/5), ×4, 45 cm⁻¹, 4.0 km/s, 6.9 ps, 4.5%; branch 2 at q = (0, 0, 1/5), ×2, 33 cm⁻¹, 3.8 km/s, 11 ps, 4.1%; branch 3 at q = (1/9, 1/9, −1/5), ×4, 74 cm⁻¹, 6.4 km/s, 1.9 ps, 3.1%; branch 1 at q = (0, 1/9, 0), ×2, 27 cm⁻¹, 3.8 km/s, 9.7 ps, 3.0%; branch 3 at q = (1/9, 0, 0), ×2, 61 cm⁻¹, 7.0 km/s, 2.5 ps, 3.0%; branch 2 at q = (0, 1/9, 1/5), ×4, 43 cm⁻¹, 3.7 km/s, 5.0 ps, 2.8%. The modes nearest Γ also stand for the longer waves that the mesh misses, so their shares, and those of the lowest frequencies, depend on the mesh. The four-phonon rates are sampled at random, so the lifetime and share of a mode that is scattered mostly that way can be far off.", "It would be 31% higher without four-phonon scattering, the same with one isotope of each element, and the same by relaxation times. Tunnelling between modes gives 47% of it, or 0.66 W/(m K), which is left out of the shares of the heat above. Our own correction for the longest sound waves, which phono3py's mesh samples poorly, gives 10% of the conductivity. In grains of 100 nm, whose walls scatter every phonon, it is 1.32 W/(m K), or 93% as much. That includes 0.66 W/(m K) of tunnelling, which was calculated again with the walls' scattering added to the modes' widths. Of the heat in those grains, tunnelling aside, half is carried below 74 cm⁻¹ and nine tenths below 483, and the lowest three branches carry 62%. With tunnelling, the conductivity within such a grain is 1.44 W/(m K) along a, 1.36 along b and 1.26 along c. Tunnelling isn't calculated again for the mean values without four-phonon scattering and with one isotope of each element, but is held at 0.66 W/(m K).", "By the fitted force constants, the lowest optical mode at Γ is 103 cm⁻¹, with 82% of its kinetic energy on Mg; and the lowest mode of the waves that double the cell, at q = (0, 0, 1/2), is 77 cm⁻¹, moving the atoms mostly along b, with 35% of its kinetic energy on Te, 34% on Ni and 25% on O. A mode can be low because its atoms are heavy, so these shares needn't show which atom is held most loosely.", "At 600 K its phonons are strongly damped. Heat then also shifts their frequencies, which is left out, and can change the value by a third or more.", "A separate calculation of its harmonic spectrum, by frozen waves, found no imaginary mode at its own wavevectors.", "The remaining notes are on the crystal's structure and ground state.", "The crystal lies 68 meV per atom above another structure of this formula, one from our own calculations in space group R3."]}, "run_times": {"this_property": ["Drawing of randomly displaced supercells: 3 s on 4 vCPUs (AMD EPYC).", "r²SCAN+U single point, 74 runs (spin-polarised): from 17 s (60 atoms, 6 k-points) to 65 s (100 atoms, 2×2×2 k-mesh) on 16 vCPUs (AMD EPYC), summing to 45 min.", "PBEsol+U single point (20 atoms, 48 k-points, spin-polarised): 19 s on 4 vCPUs (AMD EPYC).", "PBEsol+U single point (20 atoms, 200 k-points, spin-polarised): 27 s on 16 vCPUs (AMD EPYC).", "PBEsol+U relaxation (20 atoms, 48 k-points, spin-polarised, 5 steps): 16 s on 16 vCPUs (AMD EPYC).", "PBEsol+U single point with band energies, 2 runs (20 atoms, 200 k-points, spin-polarised): 26 s (bands at 19 k-points) and 44 s (bands at 102 k-points) on 16 vCPUs (AMD EPYC).", "PBEsol+U DFPT permittivity and Born charges with their ground state (20 atoms, 72 k-points, further k-points of its own for the field's response, spin-polarised): 90 s on 16 vCPUs (AMD EPYC).", "phono3py and FourPhonon, phonon Boltzmann transport with three-phonon scattering and randomly sampled four-phonon processes, after a fit of force constants to given forces (20 atoms, 405 three-phonon q-points): 9.3 min on 16 vCPUs (AMD EPYC).", "Together these used 15 vCPU-hours."]}}